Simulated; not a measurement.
{"formula": "Sr5Ca3Co6Fe2O24", "space_group": "P1", "property": "Bader charges", "method": {"name": "r²SCAN+U (U = 2.3 eV on Co and 2.5 eV on Fe), with Bader's analysis of the density", "program": "our DFT code", "known_error": "In our tests on over 100 crystals, our DFT code's and VASP's mean charges of an element differed by 0.01 e in the median, and by about 0.3 e at most, in perchlorates, where our DFT code's match a calculation with all the electrons."}, "notes": ["Sites are numbered by element in the order of the structure's list, and are given only where an element's atoms differ by 0.05 e or more.", "A Bader charge is not an oxidation state: in a salt it's usually smaller, and in an alloy it also counts how the atoms share the space.", "Our own script averages the atoms' charges, and gives any maximum of the density on a bond between two like atoms of a non-metal or metalloid to those atoms.", "Electrons between the atoms, as in an electride, count as an atom's unless the density has a maximum there.", "The remaining notes are on the crystal's structure and ground state.", "r²SCAN+U can choose the wrong magnetic order, or give one to a crystal that really has none.", "With a U, an order of the d orbitals can distort a crystal far more than it really does."], "caution": "The crystal's structure or ground state is in some doubt; see the notes after the results.", "structure": {"cell": {"a": 7.638, "b": 7.644, "c": 7.653, "alpha": 90.01, "beta": 90.49, "gamma": 90.03}, "sites": [["Sr", "1a", 0, 0, 0], ["Sr", "1a", 0.0003, 0.4976, 0.4997], ["Sr", "1a", 0.0028, 0.4982, 0.9924], ["Sr", "1a", 0.4974, 0.4948, 0.4829], ["Sr", "1a", 0.9994, 0.0012, 0.4991], ["Ca", "1a", 0.4932, 0.9994, 0.4818], ["Ca", "1a", 0.4953, 0.4835, 0.9729], ["Ca", "1a", 0.4965, 0.9949, 0.9733], ["Co", "1a", 0.2517, 0.2462, 0.2382], ["Co", "1a", 0.2521, 0.7493, 0.2379], ["Co", "1a", 0.2528, 0.2449, 0.7398], ["Co", "1a", 0.2533, 0.7485, 0.741], ["Co", "1a", 0.7445, 0.2465, 0.2388], ["Co", "1a", 0.7448, 0.7485, 0.2393], ["Fe", "1a", 0.7463, 0.2451, 0.7399], ["Fe", "1a", 0.7464, 0.747, 0.7415], ["O", "1a", 0.0176, 0.7242, 0.24], ["O", "1a", 0.019, 0.2702, 0.2292], ["O", "1a", 0.2225, 0.9973, 0.2686], ["O", "1a", 0.229, 0.4961, 0.7666], ["O", "1a", 0.2381, 0.2662, 0.508], ["O", "1a", 0.2521, 0.7279, 0.5099], ["O", "1a", 0.254, 0.7756, 0.9718], ["O", "1a", 0.2699, 0.2196, 0.9732], ["O", "1a", 0.2875, 0.4985, 0.206], ["O", "1a", 0.2942, 0.9971, 0.714], ["O", "1a", 0.4818, 0.2172, 0.2555], ["O", "1a", 0.4834, 0.7835, 0.2425], ["O", "1a", 0.504, 0.2773, 0.7286], ["O", "1a", 0.5074, 0.7135, 0.7498], ["O", "1a", 0.712, 0.9926, 0.7267], ["O", "1a", 0.724, 0.2306, 0.9834], ["O", "1a", 0.7241, 0.4813, 0.224], ["O", "1a", 0.7451, 0.7394, 0.4746], ["O", "1a", 0.7447, 0.7596, 0.0056], ["O", "1a", 0.7588, 0.2569, 0.496], ["O", "1a", 0.767, 0.0128, 0.2508], ["O", "1a", 0.7709, 0.4994, 0.7514], ["O", "1a", 0.9894, 0.7717, 0.7422], ["O", "1a", 0.9926, 0.222, 0.756]], "relaxed_in": "r²SCAN+U (U = 2.3 eV on Co and 2.5 eV on Fe)", "starting_structure": "a calculated one from the Materials Project"}, "values": {"mean_charges_e": {"Sr": 1.63, "Ca": 1.63, "Co": 1.75, "Fe": 1.96, "O": -1.14}, "charges_of_unlike_sites_e": {"O1": -1.14, "O2": -1.13, "O3": -1.14, "O4": -1.15, "O5": -1.11, "O6": -1.1, "O7": -1.1, "O8": -1.12, "O9": -1.17, "O10": -1.13, "O11": -1.11, "O12": -1.11, "O13": -1.13, "O14": -1.14, "O15": -1.19, "O16": -1.18, "O17": -1.14, "O18": -1.16, "O19": -1.14, "O20": -1.18, "O21": -1.13, "O22": -1.18, "O23": -1.18, "O24": -1.18}, "mean_basin_volumes_Å3": {"Sr": 14.9, "Ca": 11.6, "Co": 6.9, "Fe": 6.6, "O": 11.8}}, "ground_state": {"method": "r²SCAN+U", "program": "our DFT code", "energy_above_hull_meV_per_atom": 76, "magnetic_order": "ferromagnetic"}, "notes_on_the_results": {"notes": ["The remaining notes are on the crystal's structure and ground state.", "The crystal's relaxation began in space group Pm with 40 atoms in the primitive cell, and didn't keep that symmetry.", "The crystal comes out as a metal with its U, which suits insulators: a U favours moments, and an order of charges or orbitals that would open a gap can be missed."]}, "run_times": {"this_property": ["Our DFT code, r²SCAN+U single point with Bader charges (40 atoms, 224 k-points, spin-polarised): 28 min on 16 vCPUs (AMD EPYC)."]}}